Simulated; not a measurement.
{"material": "amorphous Hf₅₃La₂₆Al₁₄Lu₇ oxide", "family": "amorphous high-κ oxides", "design": {"base": "Hf", "second": "Lu", "second_percent": 7, "third": "Al", "third_percent": 14, "fourth": "La", "fourth_percent": 26, "nitrogen": 0}, "nominal_atomic_percent": {"Al": 5.06, "Hf": 19.17, "La": 9.4, "Lu": 2.53, "O": 63.83}, "method": "One cell of this glass, which learned potentials quenched from the melt and DFT then relaxed. One cell's values scatter about the glass's. Springs kept the hot anions from pairing. So fast a quench leaves more disorder than a real glass has, and the composition may really crystallise or unmix. VASP then calculated the cells in r²SCAN+rVV10 at one k-point, without spin. A cell counts as relaxed if no force is over 0.15 eV/Å. A learned potential proposes how the ions follow a strain or a field, and directions in which it slides are pinned. That can leave one cell's modulus a fifth too high. The moduli are Voigt's averages, an upper bound. Neighbours are counted within 1.32 times the cation's usual distance to its three nearest anions, and their means are over the cations. The mean bond length averages each kind of bond's median. The formation energy is from the elements' crystals and molecules, whose runs had their own cutoff and k-meshes, with no correction. The electrons' responses are plain r²SCAN's. The spectrum is of independent electrons on a finer mesh, with the empty bands raised by HSE06's shift. Tauc's line is fitted where α is 30,000 to 200,000 per cm, and no gap is given where it ends well below the cells' lowest transitions. The index is at 633 nm, from ε∞ in a finite field, with that spectrum's dispersion.", "check_against_measurements": {"summary": "Against measurements on dense films and bulk glasses of oxides and oxynitrides, this method's mean error, and its root-mean-square error in a change, were: density 1% low and 5% (45 cases); Young's modulus 18% low and 21% (29 cases); index 1% high and 3% (34 cases); dielectric constant κ 3% low and 37% (76 cases); Tauc gap 13% low and 23% (31 cases, and 1 with no value). Over amorphous materials of all sorts, they were 1% high and 2% for 50 bond lengths, and 1% high and 13% for 53 coordination numbers. No formation energy or thermal conductivity was compared.", "properties": {"density": {"bar": "met", "least_change_taken_as_resolved": "12%"}, "Young's modulus": {"bar": "missed, with an error in a change of 21% (23% among films), against a bar of 11% and 64% for predicting no change", "least_change_taken_as_resolved": "26%"}, "refractive index": {"bar": "missed, with an error in a change of 4.1% among films, against a bar of 3.5% and 19% for predicting no change", "least_change_taken_as_resolved": "7%"}, "dielectric constant κ": {"bar": "missed, with an error in a change of 37% (45% among films), against a bar of 15% and 90% for predicting no change", "least_change_taken_as_resolved": "57%"}, "Tauc gap": {"bar": "missed, with an error in a change of 23%, against a bar of 9% and 39% for predicting no change", "least_change_taken_as_resolved": "26%"}, "mean bond length": {"bar": "missed, with an error in a change of 2.7% among films, against a bar of 2% and 22% for predicting no change", "least_change_taken_as_resolved": "4%"}, "mean coordination number": {"bar": "missed, with an error in a change of 13% (15% among films), against a bar of 10% and 69% for predicting no change", "least_change_taken_as_resolved": "17%"}}}, "atoms_in_the_cell": {"Al": 5, "Hf": 19, "La": 9, "Lu": 2, "O": 62}, "density_g_per_cm3": 8.004, "youngs_modulus_gpa": 133.066, "mean_coordination": 6.429, "mean_bond_length_angstrom": 2.221, "formation_energy_ev_per_atom": -3.706, "static_dielectric_constant": 19.211, "refractive_index": 2.046, "tauc_gap_ev": 5.584, "bulk_modulus_gpa": 116.131, "shear_modulus_gpa": 50.826, "electronic_dielectric_constant": 4.072, "hse06_gap_between_levels_at_gamma_ev": 5.257, "failures": [], "structure_from_the_learned_potential": {"cubic_cell_side_angstrom": 10.854, "positions_angstrom": {"Al": [[1.584, 9.282, 8.533], [8.764, 10.631, 6.746], [2.703, 6.081, 1.689], [1.4, 6.659, 4.138], [6.481, 5.659, 0.357]], "Hf": [[2.522, 7.032, 7.186], [4.154, 3.178, 0.508], [1.63, 2.515, 2.781], [7.813, 8.692, 1.053], [5.369, 4.595, 8.294], [3.703, 1.275, 7.903], [1.907, 8.914, 1.686], [6.926, 5.457, 5.131], [7.243, 10.696, 4.137], [7.886, 7.328, 8.155], [9.264, 10.109, 9.592], [7.48, 2.61, 6.907], [9.59, 5.301, 2.108], [4.442, 0.467, 2.477], [9.919, 1.009, 1.667], [6.725, 1.131, 10.065], [1.714, 0.738, 10.695], [5.086, 8.907, 6.289], [0.383, 1.673, 7.804]], "La": [[5.095, 7.855, 3.096], [7.035, 3.173, 2.627], [9.087, 3.602, 9.974], [10.384, 5.225, 6.88], [1.885, 10.187, 5.154], [9.31, 7.861, 4.173], [1.73, 4.535, 9.898], [4.833, 8.877, 10.221], [3.36, 3.857, 5.307]], "Lu": [[9.895, 2.371, 4.615], [10.449, 7.052, 10.353]], "O": [[5.407, 4.488, 4.346], [10.65, 0.891, 9.653], [10.583, 4.993, 0.316], [8.574, 8.052, 9.998], [0.239, 9.036, 9.637], [9.474, 2.863, 6.926], [0.371, 1.094, 3.419], [2.603, 4.283, 1.427], [3.159, 9.799, 3.049], [0.59, 2.219, 0.909], [9.243, 10.139, 0.846], [7.956, 4.806, 0.81], [1.015, 8.374, 3.719], [5.496, 9.855, 1.606], [5.924, 1.309, 3.482], [1.119, 6.29, 8.529], [7.991, 5.744, 3.455], [6.82, 2.959, 8.99], [3.915, 10.607, 6.633], [8.293, 0.798, 8.417], [9.25, 5.868, 8.791], [3.672, 7.509, 1.231], [0.746, 10.496, 1.35], [10.42, 0.525, 6.374], [3.201, 1.845, 3.853], [1.282, 7.008, 1.041], [1.214, 8.75, 6.892], [3.054, 1.553, 1.366], [5.484, 9.773, 4.545], [0.254, 3.53, 8.61], [7.875, 3.373, 4.998], [2.849, 2.263, 9.764], [4.124, 4.469, 9.841], [1.487, 6.014, 5.777], [3.449, 8.066, 5.645], [6.971, 4.683, 7.032], [5.022, 0.474, 9.21], [6.455, 5.946, 9.429], [4.876, 2.808, 7.167], [7.378, 0.803, 6.021], [8.334, 1.8, 0.448], [8.614, 1.037, 3.242], [2.849, 9.912, 0.13], [10.73, 5.946, 3.634], [7.166, 10.042, 10.313], [7.579, 8.957, 3.025], [6.093, 8.319, 7.942], [1.011, 3.485, 4.416], [2.089, 2.168, 6.865], [6.341, 7.302, 0.945], [3.11, 8.342, 8.657], [6.05, 7.259, 5.278], [8.615, 6.691, 6.274], [1.911, 0.179, 8.555], [9.598, 3.33, 2.625], [9.311, 7.339, 1.534], [5.41, 4.562, 1.275], [3.932, 5.522, 7.232], [8.665, 9.723, 5.229], [2.892, 6.146, 3.417], [5.593, 1.811, 0.828], [8.851, 9.175, 7.794]]}}, "structure_relaxed_by_dft": {"cubic_cell_side_angstrom": 10.827, "positions_angstrom": {"Al": [[1.587, 9.278, 8.513], [8.725, 10.612, 6.732], [2.685, 6.059, 1.691], [1.387, 6.652, 4.123], [6.475, 5.635, 0.355]], "Hf": [[2.504, 7.04, 7.148], [4.125, 3.155, 0.536], [1.604, 2.514, 2.77], [7.785, 8.676, 1.053], [5.358, 4.591, 8.285], [3.715, 1.263, 7.888], [1.903, 8.893, 1.659], [6.928, 5.437, 5.119], [7.217, 10.669, 4.128], [7.86, 7.3, 8.136], [9.227, 10.097, 9.566], [7.419, 2.599, 6.918], [9.577, 5.283, 2.083], [4.447, 0.461, 2.464], [9.891, 0.993, 1.67], [6.692, 1.134, 10.059], [1.71, 0.738, 10.668], [5.09, 8.885, 6.259], [0.397, 1.676, 7.769]], "La": [[5.073, 7.819, 3.092], [7.041, 3.156, 2.616], [9.127, 3.546, 9.94], [10.343, 5.196, 6.849], [1.902, 10.208, 5.113], [9.28, 7.838, 4.149], [1.777, 4.58, 9.84], [4.839, 8.829, 10.184], [3.342, 3.848, 5.297]], "Lu": [[9.863, 2.342, 4.639], [10.419, 7.034, 10.299]], "O": [[5.383, 4.489, 4.355], [10.597, 0.915, 9.597], [10.589, 4.966, 0.304], [8.538, 8.038, 9.964], [0.245, 9.04, 9.618], [9.44, 2.849, 6.989], [0.38, 1.066, 3.417], [2.578, 4.266, 1.431], [3.148, 9.768, 3.021], [0.568, 2.205, 0.898], [9.218, 10.111, 0.837], [7.961, 4.787, 0.78], [1.0, 8.362, 3.703], [5.502, 9.818, 1.595], [5.918, 1.317, 3.478], [1.084, 6.32, 8.497], [7.969, 5.706, 3.426], [6.805, 2.967, 9.001], [3.922, 10.576, 6.619], [8.218, 0.794, 8.393], [9.207, 5.833, 8.765], [3.66, 7.47, 1.207], [0.736, 10.468, 1.338], [10.368, 0.55, 6.34], [3.192, 1.854, 3.835], [1.273, 6.98, 1.036], [1.222, 8.773, 6.864], [3.016, 1.532, 1.373], [5.437, 9.77, 4.504], [0.335, 3.533, 8.562], [7.881, 3.39, 5.02], [2.865, 2.268, 9.75], [4.151, 4.448, 9.847], [1.465, 6.01, 5.758], [3.46, 8.03, 5.609], [6.956, 4.695, 7.031], [4.991, 0.455, 9.219], [6.418, 5.964, 9.408], [4.924, 2.782, 7.16], [7.355, 0.813, 5.997], [8.305, 1.775, 0.454], [8.594, 1.033, 3.25], [2.845, 9.885, 0.118], [10.704, 5.922, 3.621], [7.146, 10.025, 10.297], [7.555, 8.944, 3.021], [6.073, 8.301, 7.925], [0.992, 3.466, 4.43], [2.119, 2.125, 6.815], [6.327, 7.273, 0.953], [3.103, 8.327, 8.631], [6.063, 7.258, 5.257], [8.596, 6.674, 6.24], [1.914, 0.196, 8.547], [9.597, 3.308, 2.61], [9.29, 7.317, 1.525], [5.41, 4.534, 1.277], [3.863, 5.486, 7.267], [8.618, 9.688, 5.233], [2.883, 6.131, 3.415], [5.558, 1.777, 0.857], [8.824, 9.156, 7.775]]}}, "run_times": ["melt and quench on the learned potential PET-MAD-S 1.6 (with VASP's single points, to correct its pressure), 6 runs (97 to 102 atoms): 5,706 to 13,636 s each on 4 vCPUs (AMD EPYC).", "r²SCAN+rVV10 relaxation in VASP, 6 runs (97 to 102 atoms): 1,347 to 7,516 s each on 16 vCPUs (AMD EPYC, Intel Xeon).", "r²SCAN response to a field in VASP, 4 runs (97 to 102 atoms): 2,618 to 8,633 s each on 16 vCPUs (AMD EPYC).", "r²SCAN+rVV10 force constants in VASP, 4 runs (97 to 102 atoms): 905 to 1,651 s each on 16 vCPUs (AMD EPYC, Intel Xeon).", "r²SCAN+rVV10 elastic constants in VASP, 6 runs (97 to 102 atoms): 2,325 to 12,200 s each on 16 vCPUs (AMD EPYC, Intel Xeon).", "HSE06 levels in VASP, 4 runs (97 to 102 atoms): 345 to 532 s each on 16 vCPUs (AMD EPYC, Intel Xeon).", "r²SCAN optical spectrum in VASP, 4 runs (97 to 102 atoms): 825 to 1,436 s each on 16 vCPUs (AMD EPYC, Intel Xeon)."]}